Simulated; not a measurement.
{"formula": "TmMg2", "space_group": "P6_3/mmc", "property": "electric field gradients and quadrupole couplings", "method": {"name": "r²SCAN", "program": "our DFT code", "known_error": "In our tests on 74 crystals, 83 quadrupole couplings of various elements lay typically 10% from the measured ones, and within 25% four times in five, though small ones can be far off."}, "notes": ["The gradients are for atoms at rest. Vzz is the tensor's principal value of largest size. A coupling is the size of eQVzz/h, for the isotope's tabulated quadrupole moment Q (Stone, IAEA, INDC(NDS)-0833, 2021). A site's number counts its element's sites in the structure's order.", "In our tests on five metals of lanthanides with 4f in the core, each relaxed in both codes, our DFT code's and VASP's gradients at atoms other than the lanthanide and Pt differed by up to a quarter, and small ones and their asymmetries by more.", "Any hyperfine field from the 4f moments of Tm is left out.", "The remaining notes are on the crystal's structure and ground state.", "Tm is calculated as trivalent, with its 4f electrons held in the core, so their moment and levels are left out. Its PAW file is pslibrary's, regenerated with an added f projector that was set by agreement with VASP."], "caution": "Some of these results are doubtful; see the notes after them.", "values": {"sites": {"Tm": {"Vzz_1e21_V_per_m2": null}, "Mg1": {"Vzz_1e21_V_per_m2": 0.38, "asymmetry": 0.0, "Vzz_axis": "along c", "isotope": "25Mg", "quadrupole_coupling_size_MHz": 1.85, "highest_NQR_line_MHz": 0.556}, "Mg2": {"Vzz_1e21_V_per_m2": 0.6, "asymmetry": 0.04, "Vzz_axis": "at right angles to c", "isotope": "25Mg", "quadrupole_coupling_size_MHz": 2.86, "highest_NQR_line_MHz": 0.859}}}, "structure": {"cell": {"a": 5.981, "c": 9.737}, "sites": [["Tm", "4f", "1/3", "2/3", 0.0634], ["Mg", "2a", 0, 0, 0], ["Mg", "6h", 0.829, 0.658, 0.25]], "relaxed_in": "r²SCAN", "starting_structure": "a calculated one from the Materials Project"}, "ground_state": {"method": "r²SCAN", "program": "our DFT code", "energy_above_hull_meV_per_atom": 0, "magnetic_order_without_4f_moments": "none"}, "notes_on_the_results": {"notes": ["In 10²¹ V/m², Vzz comes out as −0.11 (asymmetry 0.00) at Tm. That isn't given as a value, since the 4f electrons are frozen as a round shell, which leaves out their own gradient.", "At Mg1, a coarser mesh of k-points changes the gradient by 7%."]}, "run_times": {"this_property": ["Our DFT code, r²SCAN single point with electric field gradients (12 atoms, 847 k-points): 9 s on 16 vCPUs (AMD EPYC).", "Our DFT code, r²SCAN single point with electric field gradients (12 atoms, 405 k-points): 13 s on 4 vCPUs (AMD EPYC).", "Together these used 3.3 vCPU-minutes."]}}